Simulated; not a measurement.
{"formula": "Na3MoBr8", "space_group": "C222", "property": "relaxed structure and formation energy", "method": {"name": "r²SCAN+U+rVV10 (U = 2.7 eV on Mo)", "program": "dft", "known_error": "On oxides and halides with a U in our tests, it missed measured formation enthalpies by 0.03 eV per atom and volumes by 2% on average. Its competing phases and elements may have used any of our builds. Put on one zero, their energies agreed within 0.13 meV per atom in nine of ten, but about one magnetic run in fifty ended in another state."}, "notes": ["A learned potential took the relaxation's first steps, and DFT finished it. No distortion of lower symmetry was looked for, except any that an order of spins or orbitals brings, so the crystal may be unstable against one.", "The hull is built from a list of measured and predicted phases of these elements, in the same method. Most of those were relaxed by a learned potential and then loosely by DFT, which in a few left the potential's cell as it was.", "The energies of the metals with a U, and of O₂, F₂ and Cl₂, each have a shift that is fitted to measured formation enthalpies.", "The states at the Fermi level are averaged over about 0.1 eV.", "A label such as Na1 counts that element's sites, in the structure's order.", "The formation energy is relative to bcc Na, Mo's fitted energy and solid Br₂.", "Our list of phases has no other structure of this formula, so none was compared.", "r²SCAN+U+rVV10 can choose the wrong magnetic order, or give one to a crystal that really has none."], "caution": "Some of these results are doubtful; see the notes after them.", "structure": {"cell": {"a": 7.22, "b": 11.406, "c": 8.692}, "sites": [["Na", "2a", 0, 0, 0], ["Na", "4k", 0.25, 0.25, 0.7521], ["Mo", "2d", 0, 0, 0.5], ["Br", "4g", 0, 0.2506, 0], ["Br", "4h", 0, 0.2262, 0.5], ["Br", "8l", 0.248, -0.0038, 0.708]], "relaxed_in": "r²SCAN+U+rVV10 (U = 2.7 eV on Mo)", "before_relaxation": {"source": "a calculated one from the Alexandria database", "space_group": "C222", "cell": {"a": 8.045, "b": 12.063, "c": 8.648}, "sites": [["Na", "2a", 0, 0, 0], ["Na", "4k", 0.25, 0.25, 0.7703], ["Mo", "2d", 0, 0, 0.5], ["Br", "4g", 0, 0.2344, 0], ["Br", "4h", 0, 0.2098, 0.5], ["Br", "8l", 0.2247, 0.0017, 0.7056]]}}, "values": {"formation_energy_eV_per_atom": -1.07, "energy_above_hull_meV_per_atom": 128, "band_gap_eV": 0.0, "states_at_fermi_level_per_eV_per_atom": 0.18, "unenhanced_sommerfeld_coefficient_mJ_per_K2_per_mol_of_atoms": 0.42, "density_g_per_cm3": 3.73, "volume_Å3_per_atom": 29.83, "magnetic_order": "ferromagnetic", "kind_of_order_is_decided_in_this_method": false, "net_moment_μB_per_formula_unit": 1.0, "dimensions_of_bonding": 3, "is_polar": false, "nearest_neighbours_Å": {"Mo–Br": 2.54, "Na–Br": 2.81}, "neighbours": {"Na1": "6 Br (2 at 2.86 and 4 at 3.11 Å) [NaBr₆ octahedron, angles 70 to 110°]", "Na2": "6 Br (2 at 2.81, 2 at 2.85 and 2 at 2.92 Å) [NaBr₆ octahedron, angles 79 to 101°]", "Mo": "6 Br (4 at 2.54 and 2 at 2.58 Å) [MoBr₆ octahedron]", "Br1": "3 Na (2 at 2.81 and 1 at 2.86 Å)", "Br2": "1 Mo at 2.58 Å and 2 Na at 2.85 Å", "Br3": "1 Mo at 2.54 Å and 2 Na at 2.92 and 3.11 Å"}, "lowest_mixture_of_other_formulas": [{"formula": "NaBr", "space_group": "Fm-3m", "share_of_atoms": 0.5, "formation_energy_eV_per_atom": -1.8, "structure_is_from": "the Materials Project"}, {"formula": "MoBr3", "space_group": "R-3", "share_of_atoms": 0.333, "formation_energy_eV_per_atom": -0.895, "structure_is_by_analogy": true}, {"formula": "Br2", "share_of_atoms": 0.167}], "energy_above_that_mixture_meV_per_atom": 128}, "notes_on_the_results": {"notes": ["Through its 6 Br, Na1 shares edges with 4 Na and 2 Mo. Through its 6 Br, Na2 shares edges with 2 Na and 2 Mo, and corners with 4 Na (Na–Br–Na 169 to 180°). Through its 6 Br, Mo shares edges with 6 Na.", "The magnetic order is undecided, since the lowest states are too close to rank with confidence.", "Occupations of the d shells' natural orbitals, out of 1 for each spin, with U = 2.7 eV on Mo: Mo, majority 0.99, 0.94, 0.52, 0.45, 0.35 and minority 0.41, 0.40, 0.18, 0.14 × 2.", "The electrons with a U may settle in several states, and this is the lowest that a search found in this cell.", "The crystal comes out as a metal with its U, which suits insulators: a U favours moments, and an order of charges or orbitals that would open a gap can be missed."]}, "run_times": {"relaxation_and_ground_state": ["The learned potential PET-MAD, first guess at the structure, which DFT may not use (12 atoms): 15 s on 4 vCPUs (AMD EPYC).", "r²SCAN+U+rVV10 single point, 15 runs (12 atoms): from 17 s (16 k-points, spin-polarised, light settings) to 62 s (36 k-points, spin-polarised) on 4 vCPUs (Intel Xeon), summing to 8.6 min.", "r²SCAN+U+rVV10 single point, 16 runs (spin-polarised, light settings): from 16 s (12 atoms, 64 k-points) to 1.8 min (24 atoms, 36 k-points) on 16 vCPUs (Intel Xeon), summing to 11 min.", "r²SCAN+U+rVV10 search for the lowest filling of the orbitals, 2 runs (12 atoms, 8 k-points, spin-polarised, light settings): 4.0 to 4.5 min each on 4 vCPUs (Intel Xeon).", "r²SCAN+U+rVV10 relaxation, 4 runs (spin-polarised): from 74 s (12 atoms, 120 k-points, 6 steps) to 3.7 min (24 atoms, 120 k-points, 4 steps) on 16 vCPUs (Intel Xeon), summing to 9.7 min.", "r²SCAN+U+rVV10 single point with band energies, 2 runs (12 atoms, 240 k-points, spin-polarised): 96 s (bands at 5 k-points) and 2.8 min (bands at 207 k-points) on 16 vCPUs (Intel Xeon).", "Together these used 7.7 vCPU-hours."]}}